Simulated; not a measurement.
{"formula": "Bi2CoRhO6", "space_group": "P2_1/c", "property": "orbital make-up of the electronic states", "method": {"name": "r²SCAN+U (U = 2.3 eV on Co), with Löwdin's projections of the states", "program": "our DFT code", "known_error": "In our tests on eleven compounds of Cr to Ni, VASP's U, which acts on other orbitals than our DFT code's, gave the d states 1 to 9 points more of the valence edge, in one made the lowest empty state another band's, and moved the d states' centre up by up to 0.4 eV and the anion's p down by up to 0.6 in the five where those were compared, while another choice of orbitals often changes a share by 10 to 60% of itself."}, "notes": ["Our DFT code projects the states on free atoms' orbitals, made orthogonal by Löwdin's method, and our own script averages over energy, so counts and shares are approximate.", "A shell's centre is the mean energy of the middle 80% of its filled states, over all its element's atoms, and its marks are the means around their 10% and 90% points. Its count includes its share of the bonds, so a formally empty shell has one too.", "What a shell has below the lowest energy that is counted, as in the 2s bands of N, O and F, is left out, so its count can be short.", "Energies are from the Fermi level, and states are counted down to −12 eV, or −17 for Bi 6s. A shell may have gaps between its marks, so its centre is a mean and needn't be a level. Weight in a distant band can pull a mark far out, and the centre too.", "The U lowers the filled states of the shell that it acts on and raises the empty ones, so these figures depend on its size.", "Densities of states are of both spins, and are converged to about 5%, except beside narrow peaks and in dips. Those at the Fermi level are averaged over about 0.1 eV, so beside a steep edge they take in its tail.", "The rest of the states lies in shells that aren't named, such as most elements' outer s, or in no orbital, as between the atoms. Most metals' empty p shells aren't projected on, so their neighbours' counts and shares take in part of that weight.", "These states are calculated without spin–orbit coupling, which would split Bi 6p.", "The remaining notes are on the crystal's structure and ground state.", "The magnetic orders were compared without spin–orbit coupling, which is strong on Rh, and can change which is lowest.", "r²SCAN+U can choose the wrong magnetic order, or give one to a crystal that really has none."], "caution": "The crystal's structure or ground state is in some doubt; see the notes after the results.", "structure": {"cell": {"a": 5.45, "b": 5.788, "c": 9.409, "beta": 124.4}, "sites": [["Bi", "4e", 0.2434, 0.0628, 0.735], ["Co", "2a", 0, 0, 0], ["Rh", "2d", 0.5, 0, 0.5], ["O", "4e", 0.1486, 0.0415, 0.2547], ["O", "4e", 0.2095, 0.6782, 0.0298], ["O", "4e", 0.37, 0.2168, 0.0632]], "relaxed_in": "r²SCAN+U (U = 2.3 eV on Co)", "starting_structure": "a calculated one from the Open Quantum Materials Database"}, "values": {"filled_shells": {"Bi 6s": {"electrons_per_atom": 1.8, "centre_eV": -9.02, "lower_mark_eV": -10.9, "upper_mark_eV": -1.7}, "Bi 6p": {"electrons_per_atom": 1.3, "centre_eV": -4.65, "lower_mark_eV": -6.6, "upper_mark_eV": -1.4}, "Co 3d": {"electrons_per_atom": 7.2, "centre_eV": -3.48, "lower_mark_eV": -6.1, "upper_mark_eV": -1.2}, "Rh 4d": {"electrons_per_atom": 7.1, "centre_eV": -3.05, "lower_mark_eV": -6.4, "upper_mark_eV": -0.4}, "O 2p": {"electrons_per_atom": 5.0, "centre_eV": -3.8, "lower_mark_eV": -6.5, "upper_mark_eV": -1.2}}, "states_at_the_fermi_level_per_eV_per_atom": 0.25, "mean_states_per_eV_per_atom_in_ranges_from_the_fermi_level": {"−1.5 to 0 eV": 0.56, "−0.3 to 0 eV": 0.47, "0 to 0.3 eV": 0.26, "0 to 1.5 eV": 0.067}, "shares_at_the_fermi_level_percent": {"O 2p": 48, "Rh 4d": 38, "Bi 6s": 5, "Co 3d": 4, "Bi 6p": 3, "the rest": 2}, "states_at_the_fermi_level_per_eV_per_atom_of_its_element": {"Bi 6s": 0.064, "Bi 6p": 0.042, "Co 3d": 0.089, "Rh 4d": 0.96, "O 2p": 0.2}}, "ground_state": {"method": "r²SCAN+U", "program": "our DFT code", "energy_above_hull_meV_per_atom": 49, "magnetic_order": "ferrimagnetic"}, "notes_on_the_results": {"notes": ["Within 1.5 eV of the Fermi level the density of states, per eV and atom and averaged over about 0.1 eV, is highest (0.75) at −1.40 eV. Within 1.5 eV of the Fermi level it is lowest (0.000) at +1.10 eV.", "The remaining notes are on the crystal's structure and ground state.", "The electrons with a U may settle in several states, and this is the lowest that a search found in this cell.", "The crystal comes out as a metal with its U, which suits insulators: a U favours moments, and an order of charges or orbitals that would open a gap can be missed."]}, "run_times": {"this_property": ["Our DFT code, r²SCAN+U single point with density of states (20 atoms, 210 k-points, 1,296-point k-mesh for the density of states, spin-polarised): 3.9 min on 16 vCPUs (AMD EPYC)."]}}